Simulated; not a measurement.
{"formula": "MgWFe4", "space_group": "F-43m", "property": "relaxed structure and formation energy", "method": {"name": "r²SCAN", "program": "dft", "known_error": "On magnetic metals in our tests, it missed measured formation enthalpies by 0.08 eV per atom and volumes by 2% on average. Its competing phases and elements may have used any of our builds. Put on one zero, their energies agreed within 0.13 meV per atom in nine of ten, but about one magnetic run in fifty ended in another state."}, "notes": ["A learned potential took the relaxation's first steps, and DFT finished it. No distortion of lower symmetry was looked for, except any that an order of spins or orbitals brings, so the crystal may be unstable against one.", "The values with spin–orbit coupling rest on a further run, with no atom moved and the spins started along c. All the others leave it out.", "The hull is built from a list of measured and predicted phases of these elements, in the same method. Most of those were relaxed by a learned potential and then loosely by DFT, which in a few left the potential's cell as it was.", "In our tests the cohesive energies of 22 transition metals missed by 0.4 eV per atom on average, and a compound carries its elements' errors in proportion.", "The states at the Fermi level are averaged over about 0.1 eV.", "The formation energy is relative to hcp Mg, bcc W and ferromagnetic bcc Fe.", "Our list of phases has no other structure of this formula, so none was compared.", "r²SCAN puts the magnetic metals Cr, Fe and Co too low in energy beside many of their compounds, so one that has been made can seem unstable, most of all where that element is among its competing phases. In our tests, the formation energies of CoSb, Co₂P, Zr₂Co, HfCo₂, FeGe, FeSi and Cr₃Si lay about 0.1 to 0.2 eV per atom above measured ones, but those of Pt's alloys with Cr or Fe (CrPt₃, FePt, FePt₃ and Fe₃Pt) lay about as far below.", "The magnetic orders were compared without spin–orbit coupling, which is strong on W, and can change which is lowest.", "r²SCAN can give a metal moments that are too large, or that the real one lacks, and can choose the wrong order."], "structure": {"cell": {"a": 6.791}, "sites": [["Mg", "4a", 0, 0, 0], ["W", "4c", 0.25, 0.25, 0.25], ["Fe", "16e", 0.6254, 0.6254, 0.6254]], "relaxed_in": "r²SCAN", "before_relaxation": {"source": "a calculated one from the Alexandria database", "space_group": "F-43m", "cell": {"a": 6.744}, "sites": [["Mg", "4a", 0, 0, 0], ["W", "4c", 0.25, 0.25, 0.25], ["Fe", "16e", 0.6247, 0.6247, 0.6247]]}}, "values": {"formation_energy_eV_per_atom": 0.199, "energy_above_hull_meV_per_atom": 199, "cohesive_energy_eV_per_atom": 4.52, "band_gap_eV": 0.0, "states_at_fermi_level_per_eV_per_atom": 0.51, "unenhanced_sommerfeld_coefficient_mJ_per_K2_per_mol_of_atoms": 1.21, "density_g_per_cm3": 9.15, "volume_Å3_per_atom": 13.05, "magnetic_order": "ferrimagnetic", "kind_of_order_is_decided_in_this_method": true, "net_moment_μB_per_formula_unit": 7.8, "formation_energy_with_spin_orbit_eV_per_atom": 0.204, "band_gap_with_spin_orbit_eV": 0.0, "states_at_fermi_level_with_spin_orbit_per_eV_per_atom": 0.51, "dimensions_of_bonding": 3, "is_polar": false, "nearest_neighbours_Å": {"Fe–Fe": 2.39, "Mg–Fe": 2.81, "W–Fe": 2.82}, "neighbours": {"Mg": "12 Fe at 2.81 Å and 4 W at 2.94 Å", "W": "12 Fe at 2.82 Å and 4 Mg at 2.94 Å", "Fe": "6 Fe (3 at 2.39 and 3 at 2.41 Å), 3 Mg at 2.81 Å and 3 W at 2.82 Å [icosahedron]"}, "lowest_mixture_of_other_formulas": [{"formula": "Fe", "share_of_atoms": 0.667}, {"formula": "Mg", "share_of_atoms": 0.167}, {"formula": "W", "share_of_atoms": 0.167}], "energy_above_that_mixture_meV_per_atom": 199}, "run_times": {"relaxation_and_ground_state": ["The learned potential PET-OMat, first guess at the structure, which DFT may not use (6 atoms): 8 s on 4 vCPUs (AMD EPYC).", "r²SCAN single point, 2 runs (6 atoms, spin-polarised): 11 s (5×5×5 k-mesh) and 12 s (8×8×8 k-mesh, light settings) on 4 vCPUs (AMD EPYC).", "r²SCAN relaxation (6 atoms, 8×8×8 k-mesh, spin-polarised, 6 steps): 19 s on 4 vCPUs (AMD EPYC).", "r²SCAN relaxation (12 atoms, 256 k-points, spin-polarised, 7 steps): 16 s on 16 vCPUs (AMD EPYC).", "r²SCAN single point, 13 runs: from 4 s (6 atoms, 8×8×8 k-mesh, light settings) to 29 s (6 atoms, 8×8×8 k-mesh, spin-polarised, light settings) on 4 vCPUs, summing to 2.7 min.", "r²SCAN single point, 3 runs (12 atoms, spin-polarised): from 10 s (256 k-points, light settings) to 24 s (576 k-points) on 16 vCPUs (AMD EPYC), summing to 44 s.", "r²SCAN single point with band energies (6 atoms, 10×10×10 k-mesh, bands at 108 k-points, spin-polarised): 25 s on 4 vCPUs (AMD EPYC).", "r²SCAN single point with density of states (6 atoms, 6×6×6 k-mesh, 12×12×12 k-mesh for the density of states, spin-polarised): 18 s on 4 vCPUs (AMD EPYC).", "r²SCAN+SOC single point with density of states (6 atoms, 6×6×6 k-mesh, 12×12×12 k-mesh for the density of states): 22 s on 16 vCPUs (AMD EPYC).", "Together these used 39 vCPU-minutes."]}}